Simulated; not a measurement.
{"formula": "NaCu2HgF8", "space_group": "I422", "property": "relaxed structure and formation energy", "method": {"name": "r²SCAN", "program": "dft", "known_error": "On oxides and halides in our tests, it missed measured formation enthalpies by 0.07 eV per atom and volumes by 1% on average. Its competing phases and elements may have used any of our builds. Put on one zero, their energies agreed within 0.13 meV per atom in nine of ten, but about one magnetic run in fifty ended in another state."}, "notes": ["A learned potential took the relaxation's first steps, and DFT finished it. No distortion of lower symmetry was looked for, except any that an order of spins or orbitals brings, so the crystal may be unstable against one.", "The values with spin–orbit coupling rest on a further run, with no atom moved and the spins started along c. All the others leave it out.", "The hull is built from a list of measured and predicted phases of these elements, in the same method. Most of those were relaxed by a learned potential and then loosely by DFT, which in a few left the potential's cell as it was.", "In our tests the cohesive energies of 22 transition metals missed by 0.4 eV per atom on average, and a compound carries its elements' errors in proportion.", "The states at the Fermi level are averaged over about 0.1 eV.", "The formation energy is relative to bcc Na, fcc Cu, solid Hg and F₂ molecules.", "Our list of phases has no other structure of this formula, so none was compared.", "Without a U, r²SCAN can turn an insulating oxide or halide with moments into a metal.", "r²SCAN can give a metal moments that are too large, or that the real one lacks, and can choose the wrong order."], "structure": {"cell": {"a": 5.401, "c": 10.186}, "sites": [["Na", "2a", 0, 0, 0], ["Cu", "4d", 0, 0.5, 0.25], ["Hg", "2b", 0, 0, 0.5], ["F", "16k", 0.1707, 0.3279, 0.6259]], "relaxed_in": "r²SCAN", "before_relaxation": {"source": "a calculated one, made by putting other elements into a structure from the Materials Project or the Crystallography Open Database and relaxing it with the learned potential PET-OMat", "space_group": "I422", "cell": {"a": 5.522, "c": 10.37}, "sites": [["Na", "2a", 0, 0, 0], ["Cu", "4d", 0, 0.5, 0.25], ["Hg", "2b", 0, 0, 0.5], ["F", "16k", 0.1686, 0.3282, 0.6261]]}}, "values": {"formation_energy_eV_per_atom": -1.914, "energy_above_hull_meV_per_atom": 31, "cohesive_energy_eV_per_atom": 3.28, "band_gap_eV": 0.0, "states_at_fermi_level_per_eV_per_atom": 0.45, "unenhanced_sommerfeld_coefficient_mJ_per_K2_per_mol_of_atoms": 1.06, "density_g_per_cm3": 5.62, "volume_Å3_per_atom": 12.38, "magnetic_order": "ferromagnetic", "kind_of_order_is_decided_in_this_method": true, "net_moment_μB_per_formula_unit": 1.0, "formation_energy_with_spin_orbit_eV_per_atom": -1.91, "band_gap_with_spin_orbit_eV": 0.0, "states_at_fermi_level_with_spin_orbit_per_eV_per_atom": 0.45, "dimensions_of_bonding": 3, "is_polar": false, "nearest_neighbours_Å": {"Cu–F": 1.82, "Hg–F": 2.37, "Na–F": 2.38}, "neighbours": {"Na": "8 F at 2.38 Å [NaF₈ square antiprism]", "Cu": "4 F at 1.82 Å [CuF₄ square]", "Hg": "8 F at 2.37 Å [HgF₈ square antiprism]", "F": "1 Cu at 1.82 Å, 1 Hg at 2.37 Å and 1 Na at 2.38 Å"}, "shortest_distances_of_other_pairs_Å": {"Na–Cu": 3.71, "Cu–Hg": 3.71, "Na–Hg": 3.82, "Cu–Cu": 3.82}, "lowest_mixture_of_other_formulas": [{"formula": "Na2Cu2F7", "space_group": "Imma", "share_of_atoms": 0.458, "formation_energy_eV_per_atom": -2.257, "structure_is_from": "Alexandria"}, {"formula": "CuHgF4", "space_group": "I4/mcm", "share_of_atoms": 0.25, "formation_energy_eV_per_atom": -1.729, "structure_is_by_analogy": true}, {"formula": "CuF3", "space_group": "R-3c", "share_of_atoms": 0.167, "formation_energy_eV_per_atom": -1.662, "structure_is_from": "our own calculations"}, {"formula": "HgF2", "space_group": "Fm-3m", "share_of_atoms": 0.125, "formation_energy_eV_per_atom": -1.614, "structure_is_from": "the Materials Project"}], "energy_above_that_mixture_meV_per_atom": 31}, "notes_on_the_results": {"notes": ["Through its 8 F, Na shares edges with 4 Hg, and corners with 8 Cu. Through its 4 F, Cu shares corners with 4 Na and 4 Hg. Through its 8 F, Hg shares edges with 4 Na, and corners with 8 Cu.", "Its Fermi level lies about 0.2 eV above a gap of about 0.6 eV, with 1 electron between them for every 12 atoms, and about 0.3 eV below a gap of about 0.9 eV, with 1 hole between them for every 12 atoms."]}, "run_times": {"relaxation_and_ground_state": ["r²SCAN single point, 7 runs: from 7 s (12 atoms, 75 k-points, spin-polarised) to 17 s (12 atoms, 147 k-points, spin-polarised, light settings) on 4 vCPUs (AMD EPYC), summing to 83 s.", "r²SCAN single point, 5 runs (spin-polarised, light settings): from 8 s (24 atoms, 64 k-points) to 21 s (48 atoms, 32 k-points) on 16 vCPUs (AMD EPYC), summing to 61 s.", "r²SCAN relaxation, 6 runs (spin-polarised): from 13 s (12 atoms, 245 k-points, 6 steps) to 2.6 min (48 atoms, 256 k-points, 4 steps) on 16 vCPUs (AMD EPYC), summing to 6.5 min.", "r²SCAN single point with band energies, 2 runs (12 atoms, 1,024 k-points, spin-polarised): 21 s (bands at 36 k-points) and 28 s (bands at 153 k-points) on 16 vCPUs (AMD EPYC).", "r²SCAN single point with density of states (12 atoms, 147 k-points, 1,176-point k-mesh for the density of states, spin-polarised): 18 s on 16 vCPUs (AMD EPYC).", "r²SCAN+SOC single point with density of states (12 atoms, 147 k-points, 1,176-point k-mesh for the density of states): 32 s on 16 vCPUs (AMD EPYC).", "Together these used 2.5 vCPU-hours."]}}